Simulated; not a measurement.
{"formula": "GaAlSb2", "space_group": "R3m", "property": "band gap", "method": {"name": "HSE06, without phonons or spin–orbit coupling, but for the values that name the coupling", "program": "dft", "known_error": "In our tests on 150 semiconductors to which it gave 1 to 4 eV, HSE06 missed the measured gap by 0.3 eV on average, and was up to about 1 eV too narrow in ionic ones."}, "notes": ["The change that spin–orbit coupling makes to the gap is from HSE06 made self-consistent with it.", "In our tests on 16 gaps under 4 eV, HSE06 with the coupling was 0.2 eV narrower than measured on average, and it can be 1 eV narrower in an ionic crystal."], "structure": {"cell": {"a": 4.337, "c": 21.236}, "sites": [["Ga", "3a", 0, 0, 0], ["Al", "3a", 0, 0, 0.4997], ["Sb", "3a", 0, 0, 0.1246], ["Sb", "3a", 0, 0, 0.6253]], "relaxed_in": "r²SCAN+rVV10", "starting_structure": "a calculated one from the Materials Project"}, "values": {"band_gap_eV": 1.05, "gap_type": "direct", "valence_top_at": "Γ", "conduction_bottom_at": "Γ", "least_direct_gap_eV": 1.05, "band_gap_with_spin_orbit_eV": 0.82, "least_direct_gap_with_spin_orbit_eV": 0.82}, "ground_state": {"method": "r²SCAN+rVV10", "program": "dft", "energy_above_hull_meV_per_atom": 3, "band_gap_eV": 0.7, "band_gap_with_spin_orbit_eV": 0.49, "magnetic_order": "none"}, "run_times": {"this_property": ["HSE06 single point with band energies (4 atoms, 108 k-points, bands at 1 k-point): 16 s on 16 vCPUs (AMD EPYC).", "HSE06 single point (4 atoms, 32 k-points): 5 s on 16 vCPUs (AMD EPYC).", "HSE06+SOC single point (4 atoms, 32 k-points): 42 s on 16 vCPUs (AMD EPYC).", "Together these used 17 vCPU-minutes."]}}